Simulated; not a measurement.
{"material": "amorphous SiO₂/largely crystalline HfO₂ with an oxide layer of 75% B and 25% Lu", "family": "dipole layers between amorphous silica and largely crystalline hafnia", "design": {"dopant": "Lu", "codopant": "B", "share": 75}, "added_cations_1e14_per_cm2": {"B": 5.44, "Lu": 1.81}, "method": "Learned potentials made this structure. NEP89 quenched the two films, and PET-MAD relaxed them, and then, with every mass set to 25 u, melted the middle of the stack at 5000 K, held it at 3200 K for 4.5 ps, cooled it to 1400 K in 9 ps and then to 100 K, and relaxed it. r²SCAN at 500 eV (PAW, Γ point, dipole correction) then relaxed it for up to 12 steps, towards 0.12 eV/Å. Atoms tagged 0 stayed where the potentials put them, and those tagged 2 moved as one body. The undoped stacks' and crystalline oxides' values were calculated beforehand in the DFT code, with the same PAW files. A threshold shift is the vacuum step of a blank, which is the same stack with a layer of HfO₂, less this stack's.", "check_against_measurements": "This method missed its check: for six elements, differences between mean shifts were 0.32 V off, where 0.25 was allowed and predicting no change gives 0.44. That supports a large change's direction, and not its size. The other quantities are unchecked. No measured shift was compared for B. No measured shift was compared for Lu.", "limits": "There is no silicon channel, gate metal or fixed charge, and the layer was put at the interface by hand. The potentials have no explicit long-range electrostatics. PET-MAD's energies favour large dipoles more than r²SCAN's do, so it probably exaggerates differences between layers. The slab's free faces can set its gap. The melt's height is fixed by an assumed volume for each oxide, which the added thickness mostly repeats.", "note": "This is one small glass. Its step scatters from glass to glass by 0.6 to 1.2 V, depending on the layer, so only the mean of many is a prediction. A state's shares are as the DFT code divides it among the atoms, and another division would give other shares.", "zero_of_the_shifts": "The blank only adds HfO₂ to HfO₂, which should shift nothing, yet its vacuum step lies 0.26 ± 0.05 V from that of the stack with no layer, for an unknown cause. So the zero of these shifts is unsure by about that much, and those from the blank were mostly more negative than the measured ones. This layer's mean shift is negative from the blank and positive from the stack with no layer, so the calculation doesn't show which way it moves a threshold.", "threshold_shift_of_all_cells_V": {"mean": -0.133, "standard_error": 0.079, "cells": 128, "mean_from_the_stack_with_no_layer": 0.132}, "r2SCAN": {"vacuum_step_hafnia_less_silica_eV": -1.025, "slab_gap_eV": 4.22, "highest_filled_state_shares": {"O": 0.95, "Si": 0.0, "Hf": 0.05, "Lu": 0.0, "B": 0.0}, "lowest_empty_state_shares": {"O": 0.48, "Si": 0.01, "Hf": 0.41, "Lu": 0.1, "B": 0.01}, "threshold_shift_V": -0.065, "largest_force_left_eV_per_angstrom": 0.301, "dopants": {"B": {"effective_coordination_number": 2.79, "oxygen_bond_angstrom": 1.352, "share_of_its_oxygens_on_Si": 0.27, "share_of_its_oxygens_on_Hf": 0.6}, "Lu": {"effective_coordination_number": 4.62, "oxygen_bond_angstrom": 2.157, "share_of_its_oxygens_on_Si": 0.4, "share_of_its_oxygens_on_Hf": 0.6}}, "Si_O_Si_bridges": 43, "oxygens_on_one_Si": 10, "O_O_bonds": 0}, "structure_from_the_learned_potentials": {"cell_angstrom": [10.5, 10.5, 29.0], "elements": "O O O Si O O Si Si O O O O O O Si O O Si Si O O O Si O O Si Si Si Si O O O Si Si O O O O O O O O O Si O Si O O O O O O Si Si Si O Si O Si O Si O O Si O Si Si O O O O O O O Hf Hf O O O Hf O O O Hf O Hf Hf O O O O Hf O Hf O O Hf O Hf O Hf O O Hf O Hf O O O O O O Hf O O O O Hf Hf Hf O O O O O Hf O Hf O O O Hf Hf Hf O O Hf O Hf O O O O O O Lu O B B O O O Lu O B O O B O B O O B O", "tags": "01010100010011000111100111110000001010000111001100110011100000001111001121211112211112222111111121111222212212222111221122211112121121122122112111111111111111111111", "positions_angstrom": [[1.491, 1.993, 8.869], [2.157, 4.149, 10.358], [9.067, 2.102, 5.364], [5.868, 9.605, 10.909], [9.126, 8.83, 7.521], [2.826, 5.942, 12.648], [10.117, 4.784, 8.245], [3.852, 3.66, 6.532], [1.049, 8.034, 7.588], [5.2, 8.35, 10.186], [8.272, 7.332, 5.521], [5.706, 0.946, 8.09], [7.635, 2.0, 9.92], [0.342, 10.102, 9.083], [5.2, 6.271, 7.147], [8.322, 10.027, 5.326], [3.523, 3.583, 8.092], [0.896, 0.869, 9.893], [2.405, 7.33, 12.018], [0.805, 7.517, 12.105], [9.196, 8.955, 11.729], [2.605, 4.09, 5.62], [10.39, 8.672, 8.524], [2.075, 0.396, 10.916], [9.104, 6.216, 11.762], [8.683, 1.916, 11.185], [8.143, 9.744, 12.654], [8.882, 4.842, 10.956], [1.323, 4.971, 5.995], [8.034, 4.657, 5.717], [4.728, 7.453, 6.141], [4.507, 6.543, 8.594], [7.152, 0.854, 8.842], [3.943, 8.838, 6.437], [2.794, 7.638, 10.436], [4.949, 4.838, 6.443], [10.001, 4.69, 9.826], [9.481, 3.463, 7.541], [6.614, 1.457, 5.645], [8.233, 0.871, 7.622], [0.058, 4.29, 5.255], [7.003, 10.082, 9.826], [3.285, 2.029, 12.723], [3.933, 7.889, 9.3], [1.112, 4.947, 7.623], [1.286, 8.006, 5.975], [10.161, 1.523, 10.703], [3.809, 2.238, 10.221], [4.82, 10.1, 6.01], [6.773, 6.34, 7.408], [8.724, 3.458, 11.771], [10.084, 7.642, 9.728], [9.26, 3.594, 5.924], [5.319, 1.043, 6.5], [2.673, 3.048, 9.334], [9.957, 4.711, 15.976], [3.46, 1.146, 11.406], [9.29, 6.03, 7.606], [9.034, 8.709, 5.896], [0.013, 8.662, 5.247], [8.076, 6.075, 6.524], [2.578, 8.879, 5.587], [1.52, 6.485, 5.498], [8.101, 0.973, 6.0], [6.669, 9.201, 12.255], [6.371, 3.176, 15.26], [9.922, 7.586, 11.333], [7.105, 4.282, 14.33], [3.565, 8.89, 8.016], [4.25, 2.17, 6.104], [4.725, 0.139, 11.353], [8.243, 0.843, 12.327], [6.902, 5.488, 23.046], [9.93, 3.12, 17.85], [4.19, 5.725, 23.146], [6.727, 7.683, 17.751], [0.07, 8.637, 17.446], [2.937, 1.818, 18.565], [0.125, 7.576, 20.048], [4.306, 1.823, 23.186], [8.214, 0.374, 23.188], [2.65, 7.437, 17.762], [7.032, 3.86, 19.675], [7.953, 5.34, 15.79], [9.212, 0.662, 18.59], [6.971, 7.416, 22.36], [1.408, 3.681, 21.577], [5.268, 7.438, 23.579], [10.488, 3.606, 23.166], [7.519, 8.684, 16.216], [5.442, 9.09, 18.326], [1.836, 9.463, 16.955], [7.137, 3.584, 16.72], [9.778, 9.308, 19.34], [8.244, 1.588, 20.827], [6.618, 0.756, 17.112], [9.564, 9.196, 22.982], [8.011, 5.726, 17.927], [5.894, 4.74, 18.096], [8.306, 7.967, 18.933], [4.759, 0.632, 18.322], [8.03, 8.174, 23.753], [8.317, 6.298, 21.215], [9.18, 5.225, 22.74], [5.697, 2.072, 21.753], [7.656, 1.868, 18.814], [2.72, 2.232, 22.104], [4.9, 5.512, 21.332], [0.975, 10.436, 19.687], [2.336, 5.138, 22.583], [2.985, 0.114, 23.346], [8.489, 9.129, 21.271], [6.392, 3.994, 21.598], [3.226, 9.648, 15.164], [3.324, 9.436, 20.962], [2.686, 6.633, 20.25], [10.263, 6.885, 23.226], [4.179, 9.052, 22.816], [3.446, 2.961, 16.916], [3.87, 8.135, 19.324], [4.637, 3.773, 23.661], [5.498, 0.133, 23.306], [8.025, 3.412, 22.644], [1.498, 3.698, 16.818], [0.344, 5.829, 18.075], [2.228, 5.548, 18.653], [5.4, 6.59, 18.939], [9.391, 1.917, 22.523], [1.099, 0.756, 16.961], [0.212, 0.468, 23.133], [3.836, 4.788, 17.703], [0.849, 1.777, 18.656], [6.834, 0.232, 21.68], [9.325, 6.184, 19.463], [1.719, 3.824, 19.61], [2.883, 7.466, 23.042], [1.693, 0.336, 21.612], [4.778, 3.368, 15.408], [1.3, 6.943, 21.834], [5.804, 8.887, 21.413], [0.373, 1.963, 20.978], [10.475, 5.187, 21.09], [0.842, 8.912, 21.949], [6.277, 0.682, 19.661], [6.854, 1.666, 14.91], [3.344, 4.061, 12.02], [3.979, 0.961, 16.335], [4.306, 10.469, 15.455], [0.094, 3.869, 16.904], [8.904, 7.132, 15.128], [6.18, 6.128, 16.415], [5.586, 10.22, 15.162], [0.278, 6.867, 16.195], [3.174, 9.81, 18.361], [6.267, 4.944, 10.681], [5.196, 4.776, 11.252], [7.423, 5.09, 10.16], [2.608, 8.673, 14.341], [5.211, 2.716, 18.141], [8.272, 8.414, 15.163], [8.471, 9.349, 14.18], [1.611, 8.116, 15.101], [6.438, 0.683, 15.765], [2.97, 8.505, 13.065]]}, "structure_after_r2SCAN": {"cell_angstrom": [10.5, 10.5, 29.0], "elements": "O O O Si O O Si Si O O O O O O Si O O Si Si O O O Si O O Si Si Si Si O O O Si Si O O O O O O O O O Si O Si O O O O O O Si Si Si O Si O Si O Si O O Si O Si Si O O O O O O O Hf Hf O O O Hf O O O Hf O Hf Hf O O O O Hf O Hf O O Hf O Hf O Hf O O Hf O Hf O O O O O O Hf O O O O Hf Hf Hf O O O O O Hf O Hf O O O Hf Hf Hf O O Hf O Hf O O O O O O Lu O B B O O O Lu O B O O B O B O O B O", "tags": "01010100010011000111100111110000001010000111001100110011100000001111001121211112211112222111111121111222212212222111221122211112121121122122112111111111111111111111", "positions_angstrom": [[1.491, 1.993, 8.869], [2.263, 4.017, 10.49], [9.067, 2.102, 5.364], [5.904, 9.562, 10.906], [9.126, 8.83, 7.521], [3.056, 6.062, 12.55], [10.117, 4.784, 8.245], [3.852, 3.66, 6.532], [1.049, 8.034, 7.588], [5.248, 8.302, 10.173], [8.272, 7.332, 5.521], [5.706, 0.946, 8.09], [7.614, 2.087, 9.819], [0.313, 10.11, 9.085], [5.2, 6.271, 7.147], [8.322, 10.027, 5.326], [3.523, 3.583, 8.092], [0.88, 0.883, 9.881], [2.419, 7.355, 11.914], [0.802, 7.271, 12.025], [9.355, 9.022, 11.865], [2.605, 4.09, 5.62], [10.39, 8.672, 8.524], [2.02, 0.377, 10.93], [8.972, 6.307, 11.738], [8.671, 2.037, 11.067], [8.201, 9.911, 12.566], [8.822, 4.934, 10.914], [1.323, 4.971, 5.995], [8.034, 4.657, 5.717], [4.728, 7.453, 6.141], [4.507, 6.543, 8.594], [7.152, 0.854, 8.842], [3.943, 8.838, 6.437], [2.756, 7.7, 10.341], [4.949, 4.838, 6.443], [9.992, 4.763, 9.832], [9.481, 3.463, 7.541], [6.614, 1.457, 5.645], [8.233, 0.871, 7.622], [0.058, 4.29, 5.255], [7.03, 10.095, 9.834], [3.337, 1.904, 12.7], [3.958, 7.9, 9.282], [1.112, 4.947, 7.623], [1.286, 8.006, 5.975], [10.152, 1.612, 10.644], [3.84, 2.04, 10.103], [4.82, 10.1, 6.01], [6.773, 6.34, 7.408], [8.682, 3.546, 11.718], [10.018, 7.686, 9.738], [9.26, 3.594, 5.924], [5.319, 1.043, 6.5], [2.727, 2.992, 9.362], [9.313, 5.236, 15.516], [3.468, 1.058, 11.349], [9.29, 6.03, 7.606], [9.034, 8.709, 5.896], [0.013, 8.662, 5.247], [8.076, 6.075, 6.524], [2.578, 8.879, 5.587], [1.52, 6.485, 5.498], [8.101, 0.973, 6.0], [6.784, 9.193, 12.218], [5.766, 3.765, 14.682], [9.907, 7.608, 11.34], [6.533, 4.877, 13.782], [3.565, 8.89, 8.016], [4.25, 2.17, 6.104], [4.715, 0.029, 11.35], [8.175, 0.96, 12.143], [6.309, 6.113, 22.511], [9.216, 3.683, 17.419], [3.597, 6.35, 22.61], [6.106, 8.256, 17.288], [-0.529, 9.172, 16.913], [2.302, 2.411, 17.976], [-0.468, 8.152, 19.528], [3.714, 2.447, 22.65], [7.621, 0.998, 22.652], [2.004, 8.055, 17.241], [6.362, 4.444, 19.124], [7.335, 5.923, 15.298], [8.616, 1.207, 18.064], [6.378, 8.04, 21.824], [0.815, 4.306, 21.041], [4.675, 8.063, 23.043], [9.895, 4.23, 22.63], [6.915, 9.293, 15.8], [4.873, 9.713, 17.841], [1.232, 10.034, 16.395], [6.447, 4.184, 16.162], [9.195, 9.865, 18.803], [7.671, 2.22, 20.285], [6.02, 1.407, 16.569], [8.971, 9.82, 22.446], [7.364, 6.274, 17.438], [5.233, 5.338, 17.55], [7.719, 8.524, 18.42], [4.187, 1.257, 17.755], [7.437, 8.798, 23.217], [7.724, 6.923, 20.679], [8.587, 5.85, 22.204], [5.104, 2.697, 21.217], [7.132, 2.481, 18.286], [2.128, 2.857, 21.568], [4.307, 6.137, 20.796], [0.389, 11.013, 19.14], [1.743, 5.763, 22.047], [2.392, 0.739, 22.81], [7.896, 9.754, 20.735], [5.799, 4.619, 21.062], [2.645, 10.237, 14.647], [2.741, 10.105, 20.414], [2.118, 7.318, 19.746], [9.67, 7.51, 22.69], [3.586, 9.677, 22.28], [2.781, 3.535, 16.343], [3.255, 8.81, 18.791], [4.044, 4.397, 23.125], [4.905, 0.758, 22.77], [7.432, 4.037, 22.109], [0.778, 4.093, 16.314], [-0.197, 6.339, 17.62], [1.713, 6.178, 18.185], [4.686, 7.18, 18.386], [8.798, 2.542, 21.987], [0.433, 1.291, 16.409], [-0.381, 1.092, 22.597], [3.164, 5.406, 17.018], [0.227, 2.318, 18.086], [6.241, 0.857, 21.144], [8.736, 6.749, 18.938], [1.241, 4.475, 19.116], [2.29, 8.09, 22.506], [1.1, 0.961, 21.077], [4.144, 3.937, 14.65], [0.707, 7.568, 21.298], [5.212, 9.511, 20.877], [-0.21, 2.581, 20.422], [9.865, 5.778, 20.546], [0.249, 9.536, 21.413], [5.672, 1.361, 19.112], [6.283, 2.263, 14.353], [3.435, 4.046, 12.229], [3.38, 1.604, 15.739], [3.712, 11.116, 14.85], [-0.597, 4.375, 16.431], [8.379, 7.678, 14.857], [5.581, 6.742, 15.907], [5.007, 10.816, 14.653], [-0.192, 7.351, 15.758], [2.6, 10.434, 17.755], [6.235, 4.794, 10.549], [5.18, 4.433, 11.052], [7.379, 5.137, 10.083], [2.203, 9.089, 13.96], [4.505, 3.361, 17.519], [7.895, 9.002, 14.971], [8.457, 9.943, 14.152], [1.114, 8.606, 14.625], [5.854, 1.288, 15.221], [2.806, 8.669, 12.853]]}, "run_times": ["melt and quench of 2 cells with the learned potential PET-MAD, 64 runs (164 atoms): 1,990 to 3,538 s each on 4 vCPUs (AMD EPYC, Intel Xeon).", "r²SCAN relaxation, 128 runs (164 atoms): 103 to 1,039 s each on 16 vCPUs (AMD EPYC, Intel Xeon).", "HSE06 single point, 4 runs (164 atoms): 439 to 869 s each on 16 vCPUs (AMD EPYC, Intel Xeon)."]}